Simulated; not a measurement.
{"formula": "C8H9N3", "space_group": "P2_1/c", "property": "orbital make-up of the electronic states", "method": {"name": "r²SCAN+rVV10, with Löwdin's projections of the states", "program": "our DFT code", "known_error": "In our tests on 61 crystals, our DFT code and VASP agreed within 0.05 eV on a centre and 1 point on a share nine times in ten, but another choice of orbitals often changes a share by 10 to 60% of itself, and typically moves a centre by 0.1 eV, or by 0.3 for an early metal's d and 0.7 for a metal's p."}, "notes": ["Our DFT code projects the states on free atoms' orbitals, made orthogonal by Löwdin's method, and our own script averages over energy, so counts and shares are approximate.", "A shell's centre is the mean energy of the middle 80% of its filled states, over all its element's atoms, and its marks are the means around their 10% and 90% points. Its count includes its share of the bonds, so a formally empty shell has one too.", "Energies are from the valence-band top, and states are counted down to −12 eV. A shell may have gaps between its marks, so its centre is a mean and needn't be a level. Weight in a distant band can pull a mark far out, and the centre too.", "The shares of the highest filled and the lowest empty state are means over any states that are degenerate with them. Those within 0.3 eV can differ, since a flatter band nearby can outweigh that state.", "The rest of the states lies in shells that aren't named, such as most elements' outer s, or in no orbital, as between the atoms.", "The remaining notes are on the crystal's structure and ground state.", "In a crystal of molecules, the gap in r²SCAN+rVV10 was typically 35 to 45% narrower than by G₀W₀ in our tests."], "caution": "Some of these results are doubtful; see the notes after them.", "values": {"filled_shells": {"C 2p": {"electrons_per_atom": 2.8, "centre_eV": -5.69, "lower_mark_eV": -10.0, "upper_mark_eV": -1.4}, "H 1s": {"electrons_per_atom": 0.6, "centre_eV": -6.66, "lower_mark_eV": -10.1, "upper_mark_eV": -4.1}, "N 2p": {"electrons_per_atom": 3.6, "centre_eV": -5.19, "lower_mark_eV": -9.6, "upper_mark_eV": -1.2}}, "shares_within_0.3_eV_of_the_valence_band_top_percent": {"C 2p": 56, "N 2p": 40, "H 1s": 1, "the rest": 3}, "shares_within_0.3_eV_of_the_conduction_band_bottom_percent": {"C 2p": 83, "N 2p": 8, "H 1s": 2, "the rest": 7}, "shares_of_the_highest_filled_state_percent": {"C 2p": 56, "N 2p": 40, "H 1s": 1, "the rest": 3}, "shares_of_the_lowest_empty_state_percent": {"C 2p": 84, "N 2p": 8, "H 1s": 1, "the rest": 7}}, "structure": {"cell": {"a": 5.614, "b": 8.12, "c": 15.828, "beta": 103.38}, "sites": [["C", "4e", 0.0185, 0.1655, 0.4309], ["C", "4e", 0.1015, 0.5074, 0.8209], ["C", "4e", 0.1324, 0.5268, 0.233], ["C", "4e", 0.1745, 0.6582, 0.5038], ["C", "4e", 0.1796, 0.0605, 0.4027], ["C", "4e", 0.2142, 0.7038, 0.1216], ["C", "4e", 0.2437, 0.2401, 0.0799], ["C", "4e", 0.2915, 0.6343, 0.2043], ["H", "4e", 0.0926, 0.1443, 0.8212], ["H", "4e", 0.2206, 0.5913, 0.7966], ["H", "4e", 0.2036, 0.5784, 0.4522], ["H", "4e", 0.1944, 0.1642, 0.1301], ["H", "4e", 0.2856, 0.1353, 0.6049], ["H", "4e", 0.3604, 0.0341, 0.4421], ["H", "4e", 0.374, 0.0663, 0.8422], ["H", "4e", 0.4036, 0.1873, 0.0618], ["H", "4e", 0.4713, 0.6621, 0.2444], ["N", "4e", 0.0375, 0.2436, 0.0058], ["N", "4e", 0.1939, 0.0441, 0.8148], ["N", "4e", 0.3309, 0.6845, 0.5789]], "relaxed_in": "r²SCAN+rVV10", "starting_structure": "a measured one from the Crystallography Open Database"}, "ground_state": {"method": "r²SCAN+rVV10", "program": "our DFT code", "energy_above_hull_meV_per_atom": 157, "magnetic_order": "none"}, "notes_on_the_results": {"notes": ["What a shell has below the lowest energy that is counted, as in the 2s bands of N, O and F, is left out, so its count can be short. That limit may run through a band here, so the marks and centres of H 1s may depend on it.", "The remaining notes are on the crystal's structure and ground state.", "Its volume ends 8% smaller and its cell's b ends 8% shorter than in the measured structure from which it began. The calculation leaves out thermal and zero-point expansion."]}, "run_times": {"this_property": ["Our DFT code, r²SCAN+rVV10 single point with density of states (80 atoms, 45 k-points, 280-point k-mesh for the density of states): 66 s on 16 vCPUs (AMD EPYC)."]}}